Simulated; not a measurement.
{"material": "amorphous SiO₂/largely crystalline HfO₂ with an oxide layer of 50% Li and 50% Ti", "family": "dipole layers between amorphous silica and largely crystalline hafnia", "design": {"dopant": "Li", "codopant": "Ti", "share": 50}, "added_cations_1e14_per_cm2": {"Li": 3.63, "Ti": 3.63}, "method": "Learned potentials made this structure. NEP89 quenched the two films, and PET-MAD relaxed them, and then, with every mass set to 25 u, melted the middle of the stack at 5000 K, held it at 3200 K for 4.5 ps, cooled it to 1400 K in 9 ps and then to 100 K, and relaxed it. r²SCAN at 500 eV (PAW, Γ point, dipole correction) then relaxed it for up to 12 steps, towards 0.12 eV/Å. Atoms tagged 0 stayed where the potentials put them, and those tagged 2 moved as one body. The undoped stacks' and crystalline oxides' values were calculated beforehand in the DFT code, with the same PAW files. A threshold shift is the vacuum step of a blank, which is the same stack with a layer of HfO₂, less this stack's.", "check_against_measurements": "This method missed its check: for six elements, differences between mean shifts were 0.32 V off, where 0.25 was allowed and predicting no change gives 0.44. That supports a large change's direction, and not its size. The other quantities are unchecked. No measured shift was compared for Li. Measured with Ti alone, in other stacks: about +0.25 V for 1 nm of its oxide (Maeng et al., Applied Physics Letters 96, 082905, 2010).", "limits": "There is no silicon channel, gate metal or fixed charge, and the layer was put at the interface by hand. The potentials have no explicit long-range electrostatics. PET-MAD's energies favour large dipoles more than r²SCAN's do, so it probably exaggerates differences between layers. The slab's free faces can set its gap. The melt's height is fixed by an assumed volume for each oxide, which the added thickness mostly repeats.", "note": "This is one small glass. Its step scatters from glass to glass by 0.6 to 1.2 V, depending on the layer, so only the mean of many is a prediction. A state's shares are as the DFT code divides it among the atoms, and another division would give other shares.", "zero_of_the_shifts": "The blank only adds HfO₂ to HfO₂, which should shift nothing, yet its vacuum step lies 0.26 ± 0.05 V from that of the stack with no layer, for an unknown cause. So the zero of these shifts is unsure by about that much, and those from the blank were mostly more negative than the measured ones.", "threshold_shift_of_all_cells_V": {"mean": -0.652, "standard_error": 0.075, "cells": 128, "mean_from_the_stack_with_no_layer": -0.387}, "r2SCAN": {"vacuum_step_hafnia_less_silica_eV": -1.458, "slab_gap_eV": 2.905, "highest_filled_state_shares": {"O": 0.93, "Si": 0.06, "Hf": 0.0, "Li": 0.02, "Ti": 0.0}, "lowest_empty_state_shares": {"O": 0.19, "Si": 0.01, "Hf": 0.0, "Li": 0.0, "Ti": 0.79}, "threshold_shift_V": -0.223, "largest_force_left_eV_per_angstrom": 0.098, "dopants": {"Li": {"effective_coordination_number": 2.88, "oxygen_bond_angstrom": 1.931, "share_of_its_oxygens_on_Si": 0.67, "share_of_its_oxygens_on_Hf": 0.25}, "Ti": {"effective_coordination_number": 4.07, "oxygen_bond_angstrom": 1.841, "share_of_its_oxygens_on_Si": 0.54, "share_of_its_oxygens_on_Hf": 0.23}}, "Si_O_Si_bridges": 42, "oxygens_on_one_Si": 12, "O_O_bonds": 0}, "structure_from_the_learned_potentials": {"cell_angstrom": [10.5, 10.5, 28.0], "elements": "O O Si O O Si O Si Si O O O Si O O O O O O O O O O Si O O O O O Si Si O Si Si O O O O Si O O O O Si Si O Si Si Si O O Si Si O Si O O O Si O O O Si O Si O O Si O O O Si O O Hf O O O Hf O Hf O O O O O O Hf O O Hf O O O O O Hf O Hf O Hf O Hf O Hf Hf O Hf Hf Hf O Hf O O Hf O O Hf O Hf O Hf O O O O O O O O Hf Hf O Hf O O O O Hf O Hf O O O Li Li Li Ti Ti Li O O O O O Ti O O O O Ti O", "tags": "101110010000011110111100011001100101111000100010100000101101001000011010121221211211122112111121122211222212222121212122112212211112111222211212111111111111111111", "positions_angstrom": [[6.692, 6.646, 10.798], [4.267, 9.809, 8.614], [2.095, 1.28, 11.708], [0.224, 1.35, 14.464], [0.853, 2.295, 11.433], [1.011, 0.326, 6.567], [6.202, 9.382, 6.694], [6.912, 1.76, 12.892], [4.406, 6.244, 7.036], [1.91, 1.123, 5.466], [3.037, 5.492, 7.426], [6.726, 3.792, 5.006], [10.164, 8.204, 6.454], [1.233, 6.575, 9.55], [8.21, 2.243, 13.718], [1.469, 7.514, 12.257], [9.186, 3.797, 10.879], [7.624, 4.59, 7.424], [2.522, 8.786, 10.139], [6.673, 0.168, 13.037], [3.12, 1.902, 12.814], [2.702, 0.86, 10.239], [8.337, 10.475, 7.684], [10.288, 6.881, 8.996], [7.386, 8.302, 8.733], [2.114, 4.064, 9.232], [7.709, 9.068, 11.167], [5.408, 3.419, 7.288], [9.9, 5.67, 7.99], [2.791, 7.742, 11.347], [7.592, 9.377, 12.73], [10.489, 1.35, 7.272], [3.357, 1.663, 5.992], [2.012, 5.343, 10.212], [8.288, 2.269, 6.353], [1.049, 4.894, 11.42], [6.887, 8.2, 13.63], [5.581, 2.495, 13.408], [7.647, 7.721, 10.231], [9.252, 4.658, 5.502], [2.946, 2.609, 7.273], [0.332, 9.541, 5.841], [3.879, 7.981, 12.504], [2.288, 4.052, 7.602], [7.985, 3.82, 6.034], [8.599, 2.178, 8.988], [7.948, 2.968, 10.231], [4.647, 9.438, 7.073], [2.78, 10.092, 9.2], [0.233, 6.815, 5.819], [1.908, 10.267, 7.791], [6.268, 4.406, 8.277], [8.918, 1.454, 7.591], [4.84, 5.424, 5.67], [9.288, 2.08, 14.901], [10.433, 8.205, 8.068], [3.289, 6.198, 10.771], [6.668, 3.846, 9.721], [7.622, 9.087, 7.348], [9.252, 7.139, 10.206], [4.16, 0.255, 6.22], [5.475, 5.844, 8.244], [0.056, 3.653, 11.737], [4.175, 7.852, 6.826], [10.364, 5.351, 6.458], [8.543, 8.26, 6.295], [1.026, 4.237, 6.6], [4.134, 2.19, 14.124], [9.032, 8.346, 15.803], [4.233, 2.712, 5.076], [7.278, 2.014, 11.338], [5.255, 3.833, 5.691], [5.241, 5.822, 17.191], [6.661, 0.63, 22.934], [6.627, 2.551, 18.811], [6.664, 4.13, 22.943], [1.41, 0.628, 22.934], [8.46, 9.667, 18.359], [2.706, 9.371, 22.565], [10.396, 5.85, 17.447], [6.418, 5.856, 18.811], [9.432, 2.378, 21.174], [0.413, 2.291, 17.377], [8.71, 1.041, 15.969], [5.784, 0.62, 19.102], [9.103, 7.63, 22.986], [6.71, 5.877, 20.982], [3.909, 4.084, 16.948], [5.458, 4.119, 19.409], [6.706, 9.38, 20.976], [1.589, 5.844, 18.736], [5.496, 9.236, 17.142], [0.406, 0.629, 19.372], [8.418, 5.771, 15.484], [6.71, 2.386, 20.98], [7.726, 4.428, 18.256], [9.554, 3.913, 17.701], [1.458, 5.874, 20.982], [2.708, 2.374, 22.568], [6.662, 7.631, 22.935], [6.601, 9.192, 18.795], [2.78, 4.11, 18.787], [7.958, 9.377, 22.56], [4.178, 9.373, 21.174], [0.044, 0.628, 21.46], [7.959, 2.376, 22.564], [5.382, 7.616, 19.334], [7.958, 5.877, 22.567], [2.707, 5.872, 22.569], [0.043, 7.627, 21.461], [3.852, 7.624, 22.992], [4.239, 0.607, 17.19], [3.856, 4.122, 22.994], [9.433, 6.599, 13.404], [5.292, 7.624, 21.464], [0.275, 7.649, 19.329], [4.181, 5.874, 21.181], [9.647, 0.597, 17.673], [1.41, 7.624, 22.937], [0.047, 4.127, 21.464], [2.992, 0.619, 19.011], [1.785, 9.411, 18.834], [9.103, 0.624, 22.985], [9.43, 9.378, 21.168], [3.688, 3.522, 14.977], [3.851, 0.619, 22.987], [1.461, 2.384, 20.981], [1.213, 6.007, 14.645], [0.264, 4.086, 19.323], [2.746, 7.568, 18.815], [3.967, 7.588, 17.122], [5.297, 4.126, 21.468], [5.431, 2.54, 17.222], [1.805, 2.297, 18.878], [3.705, 7.605, 15.127], [4.183, 2.377, 21.18], [1.456, 9.375, 20.978], [9.106, 4.125, 22.988], [5.292, 0.624, 21.462], [7.758, 7.311, 18.407], [9.54, 7.81, 17.669], [1.414, 4.127, 22.942], [1.251, 8.913, 14.633], [9.431, 5.877, 21.178], [1.556, 2.198, 15.756], [5.137, 6.499, 11.558], [10.312, 6.848, 11.819], [8.256, 7.312, 14.609], [2.193, 7.46, 14.084], [4.954, 8.579, 13.926], [3.004, 9.463, 17.135], [2.715, 5.821, 16.992], [10.235, 3.895, 13.284], [0.363, 9.434, 17.393], [9.62, 3.533, 15.628], [0.314, 10.13, 13.717], [4.183, 0.908, 15.136], [9.134, 9.592, 13.256], [2.907, 2.228, 17.095], [8.544, 2.126, 18.471], [10.058, 5.233, 14.522], [1.398, 10.444, 12.321]]}, "structure_after_r2SCAN": {"cell_angstrom": [10.5, 10.5, 28.0], "elements": "O O Si O O Si O Si Si O O O Si O O O O O O O O O O Si O O O O O Si Si O Si Si O O O O Si O O O O Si Si O Si Si Si O O Si Si O Si O O O Si O O O Si O Si O O Si O O O Si O O Hf O O O Hf O Hf O O O O O O Hf O O Hf O O O O O Hf O Hf O Hf O Hf O Hf Hf O Hf Hf Hf O Hf O O Hf O O Hf O Hf O Hf O O O O O O O O Hf Hf O Hf O O O O Hf O Hf O O O Li Li Li Ti Ti Li O O O O O Ti O O O O Ti O", "tags": "101110010000011110111100011001100101111000100010100000101101001000011010121221211211122112111121122211222212222121212122112212211112111222211212111111111111111111", "positions_angstrom": [[6.686, 6.528, 10.725], [4.267, 9.809, 8.614], [1.997, 1.11, 11.691], [0.112, 1.088, 14.398], [0.828, 2.202, 11.404], [1.011, 0.326, 6.567], [6.202, 9.382, 6.694], [6.806, 1.568, 12.857], [4.406, 6.244, 7.036], [1.91, 1.123, 5.466], [3.037, 5.492, 7.426], [6.726, 3.792, 5.006], [10.164, 8.204, 6.454], [1.217, 6.539, 9.564], [8.132, 2.027, 13.658], [1.409, 7.404, 12.26], [9.086, 3.663, 10.996], [7.624, 4.59, 7.424], [2.522, 8.7, 10.118], [6.588, -0.021, 13.015], [3.017, 1.599, 12.856], [2.672, 0.772, 10.242], [8.337, 10.475, 7.684], [10.288, 6.881, 8.996], [7.386, 8.302, 8.733], [2.096, 4.034, 9.226], [7.644, 8.958, 11.165], [5.408, 3.419, 7.288], [9.9, 5.67, 7.99], [2.746, 7.675, 11.361], [7.488, 9.18, 12.734], [10.489, 1.35, 7.272], [3.357, 1.663, 5.992], [1.956, 5.284, 10.231], [8.288, 2.269, 6.353], [0.928, 4.817, 11.387], [6.753, 7.979, 13.574], [5.47, 2.239, 13.448], [7.624, 7.644, 10.197], [9.252, 4.658, 5.502], [2.946, 2.609, 7.273], [0.332, 9.541, 5.841], [3.842, 7.944, 12.488], [2.288, 4.052, 7.602], [7.985, 3.82, 6.034], [8.599, 2.178, 8.988], [7.873, 2.876, 10.252], [4.647, 9.438, 7.073], [2.77, 10.026, 9.195], [0.233, 6.815, 5.819], [1.908, 10.267, 7.791], [6.268, 4.406, 8.277], [8.918, 1.454, 7.591], [4.84, 5.424, 5.67], [9.163, 1.763, 14.863], [10.433, 8.205, 8.068], [3.234, 6.107, 10.821], [6.644, 3.798, 9.708], [7.622, 9.087, 7.348], [9.238, 7.099, 10.195], [4.16, 0.255, 6.22], [5.475, 5.844, 8.244], [0.006, 3.53, 11.762], [4.175, 7.852, 6.826], [10.364, 5.351, 6.458], [8.543, 8.26, 6.295], [1.026, 4.237, 6.6], [4.041, 1.831, 14.156], [8.88, 7.964, 15.778], [4.233, 2.712, 5.076], [7.136, 1.891, 11.302], [5.255, 3.833, 5.691], [5.094, 5.353, 17.17], [6.478, 0.135, 22.901], [6.474, 2.067, 18.791], [6.481, 3.634, 22.911], [1.227, 0.133, 22.901], [8.289, 9.195, 18.29], [2.522, 8.875, 22.532], [10.21, 5.372, 17.377], [6.26, 5.374, 18.785], [9.248, 1.883, 21.142], [0.251, 1.82, 17.325], [8.591, 0.666, 15.881], [5.603, 0.132, 19.065], [8.92, 7.135, 22.953], [6.526, 5.381, 20.949], [3.781, 3.624, 17.014], [5.267, 3.636, 19.359], [6.523, 8.884, 20.944], [1.4, 5.375, 18.7], [5.362, 8.756, 17.098], [0.215, 0.152, 19.323], [8.204, 5.435, 15.355], [6.527, 1.891, 20.947], [7.544, 3.93, 18.226], [9.379, 3.419, 17.69], [1.275, 5.379, 20.949], [2.525, 1.878, 22.535], [6.479, 7.136, 22.902], [6.438, 8.705, 18.757], [2.586, 3.637, 18.783], [7.774, 8.881, 22.527], [3.995, 8.877, 21.142], [-0.139, 0.132, 21.427], [7.775, 1.881, 22.531], [5.198, 7.13, 19.286], [7.775, 5.382, 22.534], [2.524, 5.376, 22.536], [-0.14, 7.132, 21.428], [3.668, 7.129, 22.959], [4.099, 0.15, 17.187], [3.673, 3.627, 22.961], [9.363, 6.328, 13.384], [5.109, 7.129, 21.431], [0.077, 7.147, 19.292], [3.997, 5.379, 21.148], [9.489, 0.113, 17.591], [1.227, 7.128, 22.904], [-0.136, 3.632, 21.432], [2.822, 0.15, 19.012], [1.618, 8.944, 18.811], [8.919, 0.129, 22.952], [9.246, 8.883, 21.136], [3.552, 3.117, 15.044], [3.667, 0.124, 22.954], [1.277, 1.888, 20.948], [1.05, 5.875, 14.716], [0.078, 3.613, 19.296], [2.557, 7.092, 18.807], [3.807, 7.119, 17.133], [5.114, 3.631, 21.435], [5.29, 2.045, 17.209], [1.623, 1.812, 18.85], [3.588, 7.245, 15.117], [4.0, 1.881, 21.148], [1.273, 8.88, 20.945], [8.923, 3.63, 22.955], [5.109, 0.129, 21.429], [7.586, 6.838, 18.381], [9.364, 7.342, 17.632], [1.23, 3.631, 22.91], [1.204, 8.772, 14.629], [9.247, 5.382, 21.145], [1.438, 1.82, 15.723], [5.117, 6.498, 11.534], [10.268, 6.613, 11.808], [8.11, 7.011, 14.518], [2.066, 7.262, 14.097], [4.822, 8.417, 14.003], [2.868, 8.994, 17.149], [2.567, 5.358, 16.992], [10.284, 3.697, 13.337], [0.211, 8.946, 17.368], [9.458, 3.199, 15.622], [0.224, 9.892, 13.636], [4.106, 0.504, 15.112], [9.021, 9.336, 13.296], [2.758, 1.75, 17.1], [8.382, 1.625, 18.427], [9.939, 4.984, 14.582], [1.222, 10.269, 12.19]]}, "run_times": ["melt and quench of 2 cells with the learned potential PET-MAD, 64 runs (162 atoms): 2,114 to 5,623 s each on 4 vCPUs (AMD EPYC, Intel Xeon).", "r²SCAN relaxation, 128 runs (162 atoms): 72 to 1,006 s each on 16 vCPUs (AMD EPYC, Intel Xeon).", "HSE06 single point, 4 runs (162 atoms): 407 to 1,090 s each on 16 vCPUs (AMD EPYC, Intel Xeon)."]}